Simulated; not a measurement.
{"formula": "K3VO3S", "space_group": "P2_1/m", "property": "spin–orbit splittings at the band edges", "method": {"name": "r²SCAN with spin–orbit coupling", "program": "dft", "known_error": "In our tests on 11 semiconductors with no atom heavier than tellurium, r²SCAN's split-off energies were typically 5% under the measured ones (in Carrier and Wei, arXiv:cond-mat/0403409), while its gaps are usually too narrow, and its spin splittings have had only one test against measurement (Sakano et al., arXiv:1205.3005)."}, "notes": ["The bands, and so the gap, were made self-consistent with spin–orbit coupling, with no atom moved.", "The crystal has an inversion, which with time reversal keeps every level twofold, so no band's spins are split.", "Coordinates of k are in the reciprocal axes of the conventional cell.", "The remaining notes are on the crystal's structure and ground state.", "In a chromate or an alkali metal's vanadate, the gap in r²SCAN can be too wide, as four were by 15 to 23% in our tests."], "structure": {"cell": {"a": 6.595, "b": 5.872, "c": 8.77, "beta": 103.12}, "sites": [["K", "2e", 0.1865, 0.25, 0.0313], ["K", "2e", 0.2551, 0.25, 0.4996], ["K", "2e", 0.7194, 0.25, 0.223], ["V", "2e", 0.8019, 0.25, 0.709], ["O", "2e", 0.6891, 0.25, 0.5157], ["O", "4f", 0.0485, 0.5161, 0.2425], ["S", "2e", 0.5556, 0.25, 0.8475]], "relaxed_in": "r²SCAN", "starting_structure": "a calculated one from the Materials Project"}, "values": {"r²SCAN_gap_without_the_coupling_eV": 3.41, "r²SCAN_gap_with_the_coupling_eV": 3.41, "valence_top_at": "zone-boundary point k = (0.5, 0, −0.5)", "conduction_bottom_at": "Γ", "valence_spin_splitting_meV": 0, "valence_spin_splitting_coefficient_α_eV_Å": 0, "conduction_spin_splitting_meV": 0, "conduction_spin_splitting_coefficient_α_eV_Å": 0}, "ground_state": {"method": "r²SCAN", "program": "dft", "energy_above_hull_meV_per_atom": 0, "magnetic_order": "none"}, "notes_on_the_results": {"notes": ["Without the coupling, neither edge is a threefold level that lies clear of the other bands, so no split-off energy is given."]}, "run_times": {"this_property": ["r²SCAN+SOC single point with band energies (16 atoms, 36 k-points, with a search for the band edges over many further k-points): 15 s on 16 vCPUs (AMD EPYC)."]}}